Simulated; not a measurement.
{"material": "Sc₃CoC₄ on ZnTe(001)", "family": "metallic compounds on III–V and II–VI semiconductors", "design": {"semiconductor": "ZnTe", "face": "(001)", "contact": "Sc3CoC4"}, "name": "Sc₃CoC₄ on ZnTe(001)", "semiconductor": "ZnTe", "semiconductor_face": "(001)", "contact": "Sc3CoC4", "contact_structure": "relaxed from COD 4109719", "contact_space_group": "Immm", "spin": "none, so any magnetic order is left out", "terminating_element": null, "segregated_element": null, "method": "Periodic cells of alternating semiconductor and contact, each with two interfaces and its own orientation of the contact, which takes the strain. The learned potential PET-MAD chose each cell's endings and arrangement. Our DFT code then relaxed all but the semiconductor's middle in r²SCAN (PAW, 480 eV). A barrier joins r²SCAN's Fermi level to the bulk's HSE06 band edges through the electrostatic potential in that middle, with spin–orbit coupling in the valence edge. It and the interface energy are means of the cell's two interfaces. The interface energy is against the bulk semiconductor and the strained contact, whose strain energy is the learned potential's, at the chemical potentials given, which are in the middle of any range that is left free, and against the pure element for any added atoms. That with no reservoir has each cell at the potentials that favour it least, of those that the two crystals allow. A relaxation has settled once its forces are under 0.12 eV/Å and the next step promises under 0.03 eV, or once they are under 0.35 eV/Å and two steps have gained under 0.03 eV.", "check_against_measurements": {"summary": "This method failed its comparison with measurements on such contacts. Against 47 published barriers of cleanly laid contacts on III–V crystals, nearly all pure metals and two on an antimony-covered face, it was 0.30 eV off (root mean square), and 0.19 eV too low on average. The difference between two contacts on one crystal was 0.22 eV off, which is worse than the 0.17 eV of predicting none, though the difference between two semiconductors under one metal did beat that. These compounds, the ordered alloys and interface energies are unchecked. So these values are this method's, and aren't known to be a real contact's.", "properties": {}}, "notes": ["every interface is clean and at 0 K; the search lets the outer 3 to 4 Å of each crystal mix, which for a reactive metal can take up most or all of the contact, as that may be only 11 Å thick", "the search is short and can miss the lowest arrangement, and the barriers have no image lowering or band bending", "the k-mesh is shifted to leave out the zone's centre, so states at a band's very edge aren't sampled; a negative barrier means that the Fermi level lies in the band, and its size is rough", "VASP supplied the band edges' small steps from the k-mesh to the true extrema, and the spin–orbit shift", "the comparison with measurements above has no II–VI crystal; in a separate one, electron barriers on ZnS, ZnTe and CdTe were nearly 0.4 eV too low"], "caution": "Some of these results are doubtful; see the notes after them.", "electron_barrier_eV": 0.87, "hole_barrier_eV": 1.09, "hse06_band_gap_eV": 1.96, "interface_energy_J_per_m2": -0.27, "interface_energy_with_no_reservoir_J_per_m2": 1.13, "values_are": "means over the cells", "cells_without_a_result": 0, "barrier_standard_error_eV": 0.17, "barrier_standard_error_is": "from the difference between a cell's two interfaces", "chemical_potentials_against_the_elements_eV": {"Zn": -0.57, "Te": -0.57, "Sc": -0.54, "Co": -1.63, "C": -0.41}, "cells": [{"contact_face": "(101)", "contact_strains_percent": [4.6, 0.2], "area_angstrom2": 112.2, "formula": "C64Co16Sc61Te54Zn48", "electron_barrier_eV": 0.81, "hole_barrier_eV": 1.15, "interface_energy_J_per_m2": -0.09, "rough_electron_barriers_at_the_semiconductors_upper_and_lower_faces_from_the_field_in_its_middle_eV": [0.73, 0.89], "k_mesh": [4, 2, 1], "largest_force_eV_per_angstrom": 0.025, "relaxation_settled": true, "thickest_mixed_layer_angstrom": 0.9, "contact_atoms": 141, "contact_atoms_over_3.6_angstrom_from_the_semiconductors": 116, "structure_from_the_learned_potential": {"lattice_angstrom": [[8.647, 0.0, 0.0], [0.0, 12.971, 0.0], [2.215, 2.51, 41.777]], "species": ["Sc", "Sc", "Sc", "Sc", "C", "C", "C", "C", "C", "C", "C", "C", "Co", "Co", "Co", "Co", "C", "C", "C", "C", "C", "C", "C", "C", "Sc", "Sc", "Sc", "Sc", "Sc", "Sc", "Sc", "Sc", "Sc", "Sc", "Sc", "Sc", "Te", "Te", "Te", "Te", "Te", "Te", "Zn", "Zn", "Zn", "Zn", "Zn", "Zn", "Te", "Te", "Te", "Te", "Te", "Te", "Zn", "Zn", "Zn", "Zn", "Zn", "Zn", "Te", "Te", "Te", "Te", "Te", "Te", "Zn", "Zn", "Zn", "Zn", "Zn", "Zn", "Te", "Te", "Te", "Te", "Te", "Te", "Zn", "Zn", "Zn", "Zn", "Zn", "Zn", "Te", "Te", "Te", "Te", "Te", "Te", "Zn", "Zn", "Zn", "Zn", "Zn", "Zn", "Te", "Te", "Te", "Te", "Te", "Te", "Zn", "Zn", "Zn", "Zn", "Zn", "Zn", "Te", "Te", "Te", "Te", "Te", "Te", "Zn", "Zn", "Zn", "Zn", "Zn", "Zn", "Te", "Te", "Te", "Te", "Te", "Te", "Zn", "Zn", "Zn", "Zn", "Zn", "Te", "Sc", "Te", "Zn", "Te", "Te", "Te", "Te", "Sc", "Sc", "Sc", "Sc", "Sc", "Sc", "Sc", "Sc", "Sc", "Sc", "Sc", "Sc", "C", "C", "C", "C", "C", "C", "C", "C", "Co", "Co", "Co", "Co", "C", "C", "C", "C", "C", "C", "C", "C", "Sc", "Sc", "Sc", "Sc", "Sc", "Sc", "Sc", "Sc", "Sc", "Sc", "Sc", "Sc", "C", "C", "C", "C", "C", "C", "C", "C", "Co", "Co", "Co", "Co", "C", "C", "C", "C", "C", "C", "C", "C", "Sc", "Sc", "Sc", "Sc", "Sc", "Sc", "Sc", "Sc", "Sc", "Sc", "Sc", "Sc", "C", "C", "C", "C", "C", "C", "C", "C", "Co", "Co", "Co", "Co", "C", "C", "C", "C", "C", "C", "C", "C", "Sc", "Sc", "Sc", "Sc", "Sc", "Sc", "Sc", "Sc"], "cartesian_positions_angstrom": [[6.492, 5.06, -17.724], [2.168, 5.057, -17.722], [0.001, 11.539, -17.669], [4.335, 11.539, -17.669], [1.422, 2.811, -17.166], [2.91, 2.813, -17.16], [5.747, 2.805, -17.159], [7.233, 2.807, -17.153], [0.745, 9.304, -17.004], [3.586, 9.304, -17.006], [5.071, 9.313, -16.983], [7.907, 9.313, -16.984], [0.012, 1.322, -16.824], [4.326, 1.322, -16.824], [2.167, 7.814, -16.612], [6.491, 7.82, -16.596], [5.076, 6.306, -16.259], [0.75, 6.307, -16.258], [7.904, 6.304, -16.26], [3.582, 6.304, -16.26], [1.425, 12.85, -16.283], [2.906, 12.854, -16.276], [5.745, 12.838, -16.282], [7.234, 12.841, -16.276], [4.338, 4.045, -15.88], [8.648, 4.045, -15.88], [2.167, 10.595, -15.698], [6.491, 10.618, -15.663], [6.491, 1.805, -15.237], [2.168, 1.862, -15.226], [4.319, 8.169, -15.123], [0.013, 8.17, -15.122], [2.168, 5.947, -14.567], [6.491, 5.943, -14.557], [0.033, 12.852, -14.559], [4.304, 12.854, -14.559], [0.158, 10.366, -13.263], [4.198, 10.367, -13.264], [4.428, 2.622, -13.264], [8.556, 2.618, -13.264], [0.006, 6.535, -12.664], [4.329, 6.537, -12.664], [6.496, 12.382, -12.736], [2.171, 0.645, -12.633], [2.175, 10.513, -11.36], [6.486, 2.467, -11.374], [2.166, 6.295, -11.004], [6.49, 6.685, -11.0], [6.486, 0.131, -10.147], [2.164, 12.831, -10.102], [6.49, 8.998, -9.962], [2.168, 3.988, -9.954], [2.168, 8.541, -9.728], [6.49, 4.437, -9.735], [4.34, 0.003, -8.504], [8.633, 12.973, -8.506], [8.521, 8.665, -8.352], [4.459, 8.665, -8.352], [0.13, 4.31, -8.35], [4.204, 4.314, -8.348], [4.323, 2.115, -6.898], [4.325, 6.49, -6.863], [4.327, 10.86, -6.899], [0.002, 2.114, -6.899], [0.0, 6.488, -6.864], [8.644, 10.861, -6.899], [6.486, 10.809, -5.35], [6.486, 2.162, -5.35], [6.486, 6.486, -5.35], [2.162, 10.809, -5.35], [2.162, 2.162, -5.35], [2.162, 6.486, -5.35], [6.486, 12.971, -3.822], [6.486, 4.324, -3.822], [6.486, 8.647, -3.822], [2.162, 12.971, -3.822], [2.162, 4.324, -3.822], [2.162, 8.647, -3.822], [0.0, 8.647, -2.293], [0.0, 0.0, -2.293], [0.0, 4.324, -2.293], [4.324, 8.647, -2.293], [4.324, 0.0, -2.293], [4.324, 4.324, -2.293], [0.0, 10.809, -0.764], [0.0, 2.162, -0.764], [0.0, 6.486, -0.764], [4.324, 10.809, -0.764], [4.324, 2.162, -0.764], [4.324, 6.486, -0.764], [2.162, 6.486, 0.764], [2.162, 10.809, 0.764], [2.162, 2.162, 0.764], [6.486, 6.486, 0.764], [6.486, 10.809, 0.764], [6.486, 2.162, 0.764], [2.162, 8.647, 2.293], [2.162, 12.971, 2.293], [2.162, 4.324, 2.293], [6.486, 8.647, 2.293], [6.486, 12.971, 2.293], [6.486, 4.324, 2.293], [4.324, 4.324, 3.822], [4.324, 8.647, 3.822], [4.324, 0.0, 3.822], [8.647, 4.324, 3.822], [8.647, 8.647, 3.822], [8.647, 0.0, 3.822], [4.324, 6.486, 5.35], [4.324, 10.809, 5.35], [4.324, 2.162, 5.35], [8.647, 6.486, 5.35], [8.647, 10.809, 5.35], [8.647, 2.162, 5.35], [6.486, 2.174, 6.856], [6.487, 6.496, 6.815], [6.485, 10.79, 6.801], [2.166, 2.052, 6.885], [2.163, 6.559, 6.872], [2.17, 10.845, 6.895], [6.509, 8.648, 8.328], [1.866, 12.927, 8.458], [2.17, 4.348, 8.366], [6.554, 12.924, 8.385], [6.509, 4.375, 8.411], [2.191, 8.666, 8.542], [4.175, 0.018, 9.431], [4.321, 4.388, 9.829], [0.037, 4.346, 9.87], [0.044, 8.698, 10.132], [4.357, 8.66, 10.14], [4.382, 2.09, 11.256], [6.62, 0.101, 11.236], [0.07, 2.076, 11.282], [6.534, 8.46, 11.319], [4.328, 11.353, 11.969], [0.129, 5.906, 12.06], [4.285, 5.876, 12.062], [0.162, 11.341, 12.026], [4.416, 8.778, 13.129], [0.01, 8.776, 13.137], [6.556, 2.78, 13.271], [2.208, 2.8, 13.272], [4.378, 0.567, 13.857], [6.534, 6.8, 13.917], [0.061, 0.573, 13.864], [2.212, 6.777, 13.964], [6.552, 11.102, 14.345], [2.21, 11.094, 14.36], [0.05, 4.627, 14.668], [4.383, 4.622, 14.671], [2.954, 8.812, 14.854], [1.472, 8.812, 14.863], [5.799, 8.812, 14.889], [7.279, 8.813, 14.902], [3.625, 2.406, 14.961], [5.131, 2.402, 14.972], [0.81, 2.412, 14.978], [7.951, 2.405, 14.984], [2.219, 0.899, 15.325], [6.542, 0.898, 15.343], [4.385, 7.386, 15.47], [0.05, 7.385, 15.478], [5.124, 12.372, 15.687], [3.635, 12.37, 15.688], [7.959, 12.372, 15.697], [0.799, 12.372, 15.7], [7.281, 5.911, 15.874], [5.796, 5.909, 15.875], [2.96, 5.902, 15.89], [1.468, 5.902, 15.893], [4.384, 10.129, 16.314], [0.052, 10.127, 16.327], [2.217, 3.655, 16.45], [6.542, 3.652, 16.45], [0.055, 1.372, 16.984], [2.219, 7.897, 16.994], [4.382, 1.373, 16.98], [6.539, 7.897, 16.999], [6.542, 12.106, 17.572], [0.054, 5.629, 17.693], [2.222, 12.102, 17.572], [4.382, 5.629, 17.692], [7.983, 3.339, 18.233], [1.494, 9.863, 18.174], [3.66, 3.338, 18.231], [5.816, 9.865, 18.173], [7.262, 9.866, 18.179], [0.774, 3.34, 18.237], [2.941, 9.864, 18.173], [5.099, 3.339, 18.235], [0.057, 8.384, 18.582], [2.219, 1.864, 18.622], [4.378, 8.386, 18.579], [6.542, 1.868, 18.631], [7.979, 0.392, 19.016], [1.499, 6.913, 19.045], [3.656, 0.392, 19.014], [5.822, 6.913, 19.048], [7.258, 6.914, 19.054], [0.78, 0.393, 19.02], [2.934, 6.914, 19.049], [5.104, 0.395, 19.019], [0.058, 11.116, 19.608], [2.22, 4.617, 19.632], [4.382, 11.116, 19.607], [6.543, 4.618, 19.633], [0.058, 2.338, 20.253], [2.219, 8.885, 20.224], [4.381, 2.34, 20.252], [6.541, 8.885, 20.225], [6.545, 0.101, 20.856], [0.058, 6.621, 20.843], [2.22, 0.101, 20.855], [4.381, 6.621, 20.843], [7.986, 4.328, 21.415], [1.494, 10.828, 21.457], [3.662, 4.328, 21.413], [5.819, 10.827, 21.455], [7.265, 10.828, 21.458], [0.774, 4.328, 21.416], [2.94, 10.827, 21.456], [5.098, 4.329, 21.415], [0.057, 9.362, 21.853], [2.221, 2.852, 21.875], [4.38, 9.362, 21.856], [6.543, 2.852, 21.876], [7.982, 1.354, 22.275], [1.497, 7.889, 22.248], [3.659, 1.357, 22.275], [5.82, 7.889, 22.247], [7.262, 7.89, 22.251], [0.78, 1.355, 22.277], [2.939, 7.89, 22.25], [5.103, 1.358, 22.278], [0.059, 12.081, 22.899], [2.221, 5.61, 22.795], [4.383, 12.081, 22.888], [6.546, 5.61, 22.795], [0.06, 3.328, 23.45], [2.216, 9.844, 23.508], [4.383, 3.335, 23.451], [6.546, 9.844, 23.508]]}, "structure_relaxed_in_r2scan": {"lattice_angstrom": [[8.647, 0.0, 0.0], [0.0, 12.971, 0.0], [2.216, 2.587, 41.914]], "species": ["Sc", "Sc", "Sc", "Sc", "C", "C", "C", "C", "C", "C", "C", "C", "Co", "Co", "Co", "Co", "C", "C", "C", "C", "C", "C", "C", "C", "Sc", "Sc", "Sc", "Sc", "Sc", "Sc", "Sc", "Sc", "Sc", "Sc", "Sc", "Sc", "Te", "Te", "Te", "Te", "Te", "Te", "Zn", "Zn", "Zn", "Zn", "Zn", "Zn", "Te", "Te", "Te", "Te", "Te", "Te", "Zn", "Zn", "Zn", "Zn", "Zn", "Zn", "Te", "Te", "Te", "Te", "Te", "Te", "Zn", "Zn", "Zn", "Zn", "Zn", "Zn", "Te", "Te", "Te", "Te", "Te", "Te", "Zn", "Zn", "Zn", "Zn", "Zn", "Zn", "Te", "Te", "Te", "Te", "Te", "Te", "Zn", "Zn", "Zn", "Zn", "Zn", "Zn", "Te", "Te", "Te", "Te", "Te", "Te", "Zn", "Zn", "Zn", "Zn", "Zn", "Zn", "Te", "Te", "Te", "Te", "Te", "Te", "Zn", "Zn", "Zn", "Zn", "Zn", "Zn", "Te", "Te", "Te", "Te", "Te", "Te", "Zn", "Zn", "Zn", "Zn", "Zn", "Te", "Sc", "Te", "Zn", "Te", "Te", "Te", "Te", "Sc", "Sc", "Sc", "Sc", "Sc", "Sc", "Sc", "Sc", "Sc", "Sc", "Sc", "Sc", "C", "C", "C", "C", "C", "C", "C", "C", "Co", "Co", "Co", "Co", "C", "C", "C", "C", "C", "C", "C", "C", "Sc", "Sc", "Sc", "Sc", "Sc", "Sc", "Sc", "Sc", "Sc", "Sc", "Sc", "Sc", "C", "C", "C", "C", "C", "C", "C", "C", "Co", "Co", "Co", "Co", "C", "C", "C", "C", "C", "C", "C", "C", "Sc", "Sc", "Sc", "Sc", "Sc", "Sc", "Sc", "Sc", "Sc", "Sc", "Sc", "Sc", "C", "C", "C", "C", "C", "C", "C", "C", "Co", "Co", "Co", "Co", "C", "C", "C", "C", "C", "C", "C", "C", "Sc", "Sc", "Sc", "Sc", "Sc", "Sc", "Sc", "Sc"], "cartesian_positions_angstrom": [[6.492, 5.04, -17.717], [2.168, 5.028, -17.715], [0.006, 11.555, -17.708], [4.33, 11.554, -17.71], [1.431, 2.778, -17.208], [2.905, 2.777, -17.209], [5.761, 2.754, -17.165], [7.223, 2.754, -17.165], [0.741, 9.306, -17.009], [3.596, 9.305, -17.01], [5.066, 9.318, -16.982], [7.917, 9.318, -16.981], [0.017, 1.331, -16.766], [4.32, 1.331, -16.764], [2.168, 7.83, -16.563], [6.492, 7.836, -16.553], [5.061, 6.325, -16.295], [0.732, 6.327, -16.286], [7.923, 6.326, -16.295], [3.604, 6.326, -16.285], [1.448, 12.877, -16.325], [2.889, 12.878, -16.324], [5.756, 12.851, -16.289], [7.227, 12.851, -16.29], [4.334, 4.044, -15.851], [8.649, 4.044, -15.85], [2.168, 10.635, -15.66], [6.492, 10.672, -15.623], [6.492, 1.822, -15.193], [2.168, 1.962, -15.225], [4.325, 8.189, -15.121], [0.011, 8.19, -15.121], [2.167, 5.874, -14.581], [6.492, 5.891, -14.564], [0.056, 12.899, -14.552], [4.28, 12.898, -14.552], [0.133, 10.395, -13.253], [4.201, 10.394, -13.253], [4.423, 2.598, -13.177], [8.559, 2.597, -13.176], [-0.001, 6.501, -12.679], [4.334, 6.5, -12.679], [6.492, 12.352, -12.777], [2.167, 0.717, -12.662], [2.167, 10.557, -11.378], [6.491, 2.414, -11.372], [2.166, 6.316, -11.022], [6.49, 6.641, -11.0], [6.488, 0.069, -10.152], [2.165, 12.874, -10.129], [6.488, 8.958, -9.959], [2.164, 4.021, -9.934], [2.165, 8.563, -9.746], [6.488, 4.402, -9.716], [4.342, -0.004, -8.533], [8.634, 12.968, -8.533], [8.518, 8.66, -8.36], [4.458, 8.66, -8.36], [0.13, 4.318, -8.342], [4.199, 4.317, -8.342], [4.323, 2.106, -6.892], [4.324, 6.492, -6.846], [4.326, 10.859, -6.893], [0.002, 2.106, -6.892], [0.002, 6.493, -6.846], [8.647, 10.86, -6.893], [6.486, 10.809, -5.35], [6.486, 2.162, -5.35], [6.486, 6.486, -5.35], [2.162, 10.809, -5.35], [2.162, 2.162, -5.35], [2.162, 6.486, -5.35], [6.486, 12.971, -3.822], [6.486, 4.324, -3.822], [6.486, 8.647, -3.822], [2.162, 12.971, -3.822], [2.162, 4.324, -3.822], [2.162, 8.647, -3.822], [0.0, 8.647, -2.293], [0.0, 0.0, -2.293], [0.0, 4.324, -2.293], [4.324, 8.647, -2.293], [4.324, 0.0, -2.293], [4.324, 4.324, -2.293], [0.0, 10.809, -0.764], [0.0, 2.162, -0.764], [0.0, 6.486, -0.764], [4.324, 10.809, -0.764], [4.324, 2.162, -0.764], [4.324, 6.486, -0.764], [2.162, 6.486, 0.764], [2.162, 10.809, 0.764], [2.162, 2.162, 0.764], [6.486, 6.486, 0.764], [6.486, 10.809, 0.764], [6.486, 2.162, 0.764], [2.162, 8.647, 2.293], [2.162, 12.971, 2.293], [2.162, 4.324, 2.293], [6.486, 8.647, 2.293], [6.486, 12.971, 2.293], [6.486, 4.324, 2.293], [4.324, 4.324, 3.822], [4.324, 8.647, 3.822], [4.324, 0.0, 3.822], [8.647, 4.324, 3.822], [8.647, 8.647, 3.822], [8.647, 0.0, 3.822], [4.324, 6.486, 5.35], [4.324, 10.809, 5.35], [4.324, 2.162, 5.35], [8.647, 6.486, 5.35], [8.647, 10.809, 5.35], [8.647, 2.162, 5.35], [6.482, 2.172, 6.865], [6.487, 6.551, 6.85], [6.483, 10.729, 6.826], [2.168, 2.046, 6.899], [2.163, 6.571, 6.881], [2.172, 10.834, 6.895], [6.502, 8.648, 8.407], [1.871, 12.917, 8.447], [2.171, 4.343, 8.362], [6.538, 12.913, 8.363], [6.514, 4.372, 8.393], [2.193, 8.673, 8.487], [4.164, 0.033, 9.452], [4.331, 4.382, 9.839], [0.032, 4.336, 9.889], [0.154, 8.624, 10.225], [4.242, 8.589, 10.236], [4.4, 2.071, 11.269], [6.646, 0.104, 11.215], [0.078, 2.049, 11.294], [6.545, 8.336, 11.326], [4.379, 11.314, 12.02], [0.084, 5.833, 12.101], [4.345, 5.804, 12.097], [0.099, 11.292, 12.08], [4.451, 8.715, 13.121], [-0.014, 8.708, 13.13], [6.562, 2.838, 13.271], [2.219, 2.862, 13.292], [4.402, 0.564, 13.875], [6.544, 6.732, 13.958], [0.061, 0.569, 13.88], [2.22, 6.715, 13.974], [6.558, 11.044, 14.336], [2.216, 11.034, 14.351], [0.06, 4.587, 14.721], [4.387, 4.579, 14.718], [2.953, 8.757, 14.877], [1.485, 8.757, 14.89], [5.819, 8.764, 14.969], [7.271, 8.766, 14.982], [3.639, 2.366, 15.026], [5.13, 2.37, 15.017], [0.807, 2.373, 15.029], [7.966, 2.374, 15.03], [2.225, 0.863, 15.316], [6.55, 0.863, 15.337], [4.386, 7.341, 15.463], [0.056, 7.338, 15.471], [5.113, 12.356, 15.728], [3.653, 12.357, 15.716], [7.984, 12.361, 15.739], [0.794, 12.356, 15.724], [7.275, 5.914, 15.946], [5.814, 5.914, 15.944], [2.954, 5.92, 15.945], [1.492, 5.922, 15.951], [4.393, 10.095, 16.388], [0.053, 10.091, 16.396], [2.224, 3.642, 16.488], [6.547, 3.634, 16.491], [0.063, 1.399, 17.043], [2.224, 7.914, 17.06], [4.386, 1.398, 17.037], [6.544, 7.895, 17.084], [6.546, 12.111, 17.626], [0.062, 5.639, 17.754], [2.224, 12.101, 17.627], [4.382, 5.639, 17.752], [7.986, 3.341, 18.304], [1.493, 9.86, 18.248], [3.663, 3.338, 18.298], [5.818, 9.86, 18.255], [7.273, 9.86, 18.259], [0.783, 3.34, 18.299], [2.954, 9.859, 18.246], [5.107, 3.34, 18.302], [0.063, 8.396, 18.675], [2.224, 1.87, 18.677], [4.381, 8.396, 18.673], [6.545, 1.874, 18.685], [7.984, 0.41, 19.071], [1.505, 6.95, 19.124], [3.659, 0.412, 19.067], [5.826, 6.942, 19.126], [7.265, 6.942, 19.129], [0.788, 0.409, 19.069], [2.94, 6.948, 19.121], [5.108, 0.412, 19.068], [0.059, 11.136, 19.691], [2.223, 4.632, 19.711], [4.386, 11.135, 19.691], [6.545, 4.632, 19.711], [0.062, 2.359, 20.316], [2.222, 8.925, 20.313], [4.383, 2.366, 20.318], [6.547, 8.917, 20.316], [6.546, 0.131, 20.934], [0.06, 6.661, 20.936], [2.223, 0.13, 20.935], [4.384, 6.66, 20.938], [7.99, 4.34, 21.513], [1.494, 10.863, 21.564], [3.664, 4.348, 21.506], [5.821, 10.861, 21.561], [7.274, 10.862, 21.566], [0.778, 4.34, 21.512], [2.949, 10.862, 21.56], [5.104, 4.348, 21.508], [0.06, 9.405, 21.976], [2.218, 2.882, 21.944], [4.384, 9.403, 21.972], [6.55, 2.882, 21.944], [7.981, 1.414, 22.362], [1.502, 7.945, 22.359], [3.659, 1.414, 22.358], [5.825, 7.942, 22.355], [7.266, 7.944, 22.362], [0.787, 1.413, 22.361], [2.942, 7.943, 22.353], [5.11, 1.415, 22.358], [0.06, 12.14, 23.009], [2.217, 5.648, 22.909], [4.384, 12.137, 23.001], [6.551, 5.648, 22.91], [0.06, 3.37, 23.554], [2.222, 9.904, 23.601], [4.384, 3.4, 23.53], [6.546, 9.901, 23.602]]}}, {"contact_face": "(001)", "contact_strains_percent": [6.7, 1.4], "area_angstrom2": 112.2, "formula": "C56Co14Sc58Te50Zn42", "electron_barrier_eV": 0.92, "hole_barrier_eV": 1.04, "interface_energy_J_per_m2": -0.45, "rough_electron_barriers_at_the_semiconductors_upper_and_lower_faces_from_the_field_in_its_middle_eV": [1.26, 0.59], "depth_of_the_deepest_atom_whose_bonding_differs_from_the_bulks_angstrom": 4.6, "k_mesh": [4, 2, 1], "largest_force_eV_per_angstrom": 0.033, "relaxation_settled": true, "thickest_mixed_layer_angstrom": 2.4, "contact_atoms": 128, "contact_atoms_over_3.6_angstrom_from_the_semiconductors": 98, "structure_from_the_learned_potential": {"lattice_angstrom": [[-8.647, 0.0, 0.0], [-4.324, -12.971, 0.0], [4.509, 5.447, 38.528]], "species": ["C", "C", "C", "C", "C", "C", "C", "C", "C", "C", "C", "C", "C", "C", "Sc", "Sc", "Sc", "Sc", "Sc", "Sc", "Sc", "Sc", "Sc", "Sc", "Sc", "Sc", "Sc", "Sc", "Te", "Te", "Te", "Te", "Te", "Te", "Te", "Zn", "Sc", "Zn", "Zn", "Zn", "Zn", "Zn", "Te", "Te", "Te", "Te", "Te", "Te", "Zn", "Zn", "Zn", "Zn", "Zn", "Zn", "Te", "Te", "Te", "Te", "Te", "Te", "Zn", "Zn", "Zn", "Zn", "Zn", "Zn", "Te", "Te", "Te", "Te", "Te", "Te", "Zn", "Zn", "Zn", "Zn", "Zn", "Zn", "Te", "Te", "Te", "Te", "Te", "Te", "Zn", "Zn", "Zn", "Zn", "Zn", "Zn", "Te", "Te", "Te", "Te", "Te", "Te", "Zn", "Zn", "Zn", "Zn", "Zn", "Zn", "Te", "Te", "Te", "Te", "Te", "Te", "Zn", "Zn", "Zn", "Sc", "Zn", "Te", "Zn", "Te", "Te", "Te", "Te", "Te", "Te", "Zn", "Sc", "Sc", "Sc", "Sc", "Sc", "Sc", "Sc", "Sc", "Sc", "Sc", "Sc", "Sc", "Sc", "Sc", "C", "C", "C", "C", "C", "C", "C", "C", "C", "C", "C", "C", "C", "C", "Co", "Co", "Co", "Co", "Co", "Co", "Co", "Sc", "Sc", "Sc", "Sc", "Sc", "Sc", "Sc", "C", "C", "C", "C", "C", "C", "C", "C", "C", "C", "C", "C", "C", "C", "Sc", "Sc", "Sc", "Sc", "Sc", "Sc", "Sc", "Sc", "Sc", "Sc", "Sc", "Sc", "Sc", "Sc", "C", "C", "C", "C", "C", "C", "C", "C", "C", "C", "C", "C", "C", "C", "Co", "Co", "Co", "Co", "Co", "Co", "Co", "Sc", "Sc", "Sc", "Sc", "Sc", "Sc", "Sc"], "cartesian_positions_angstrom": [[-7.522, -11.249, -14.035], [-4.672, -2.602, -14.049], [-2.214, -6.304, -14.039], [-0.731, -1.979, -14.044], [-8.378, -10.019, -14.028], [-3.825, -3.829, -14.043], [-1.575, -0.75, -14.036], [-6.923, -5.677, -14.04], [-7.773, -4.46, -14.042], [-10.02, -7.541, -14.026], [-5.298, -8.177, -14.011], [-11.457, -11.87, -13.998], [-6.287, -0.108, -14.005], [-4.436, -9.374, -13.992], [-7.653, -7.851, -13.549], [-4.598, -6.0, -13.546], [-7.024, -2.284, -13.552], [-3.949, -0.441, -13.532], [-5.141, -11.554, -13.502], [-1.475, -4.144, -13.512], [-10.736, -9.701, -13.455], [-7.913, -10.68, -11.907], [-4.235, -3.174, -11.895], [-10.464, -6.887, -11.893], [-1.142, -1.401, -11.883], [-7.365, -5.052, -11.868], [-11.002, -12.487, -11.778], [-4.894, -8.757, -11.778], [-7.703, -7.896, -10.758], [-4.57, -5.879, -10.751], [-6.996, -2.312, -10.768], [-5.122, -11.643, -10.692], [-3.88, -0.431, -10.706], [-1.41, -4.194, -10.643], [-10.825, -9.6, -10.549], [-4.764, -9.116, -8.86], [-6.278, -6.715, -8.647], [-7.753, -4.187, -8.462], [-9.14, -8.776, -8.449], [-9.705, -12.933, -8.447], [-12.099, -12.907, -8.304], [-5.324, -4.183, -7.939], [-8.715, -6.519, -7.051], [-8.646, -2.162, -6.97], [-4.267, -6.474, -6.816], [-4.344, -2.025, -6.934], [-8.662, -10.86, -6.988], [-4.325, -10.83, -6.854], [-6.486, -10.809, -5.35], [-6.486, -6.486, -5.35], [-10.809, -10.809, -5.35], [-2.162, -6.486, -5.35], [-2.162, -2.162, -5.35], [-6.486, -2.162, -5.35], [-6.486, -8.647, -3.822], [-6.486, -4.324, -3.822], [-10.809, -8.647, -3.822], [-2.162, -4.324, -3.822], [-2.162, 0.0, -3.822], [-6.486, 0.0, -3.822], [-4.324, -12.971, -2.293], [-4.324, -8.647, -2.293], [-8.647, -12.971, -2.293], [-8.647, -8.647, -2.293], [-8.647, -4.324, -2.293], [-4.324, -4.324, -2.293], [-4.324, -10.809, -0.764], [-4.324, -6.486, -0.764], [-8.647, -10.809, -0.764], [-8.647, -6.486, -0.764], [-8.647, -2.162, -0.764], [-4.324, -2.162, -0.764], [-6.486, -2.162, 0.764], [-10.809, -10.809, 0.764], [-2.162, -2.162, 0.764], [-6.486, -10.809, 0.764], [-6.486, -6.486, 0.764], [-2.162, -6.486, 0.764], [-6.486, 0.0, 2.293], [-10.809, -8.647, 2.293], [-2.162, 0.0, 2.293], [-6.486, -8.647, 2.293], [-6.486, -4.324, 2.293], [-2.162, -4.324, 2.293], [-4.324, -4.324, 3.822], [-8.647, -12.971, 3.822], [-8.647, -4.324, 3.822], [-4.324, -12.971, 3.822], [-4.324, -8.647, 3.822], [-8.647, -8.647, 3.822], [-4.324, -2.162, 5.35], [-8.647, -10.809, 5.35], [-8.647, -2.162, 5.35], [-4.324, -10.809, 5.35], [-4.324, -6.486, 5.35], [-8.647, -6.486, 5.35], [-10.784, -6.449, 6.86], [-2.132, -2.083, 6.896], [-6.512, -6.5, 6.862], [-6.527, -2.285, 6.902], [-10.806, -10.687, 6.858], [-6.488, -10.933, 6.885], [-2.2, -4.301, 8.375], [-6.839, -4.434, 8.458], [-10.843, -12.902, 8.349], [-6.179, -12.972, 8.506], [-6.376, -8.712, 8.4], [-10.659, -8.586, 8.507], [-4.192, -0.505, 9.288], [-4.259, -7.357, 9.46], [-4.498, -4.973, 9.542], [-8.403, -7.82, 10.128], [-9.107, -5.168, 10.249], [-4.487, -2.57, 10.873], [-7.386, -0.026, 10.845], [-6.466, -7.042, 12.336], [-8.684, -3.225, 12.329], [-4.223, -10.666, 12.359], [-7.422, -12.522, 12.433], [-9.638, -8.967, 12.431], [-3.191, -5.365, 12.479], [-6.217, -1.452, 12.512], [-9.195, -6.098, 13.486], [-3.228, -2.392, 13.548], [-8.707, -0.473, 13.567], [-6.863, -9.808, 13.594], [-3.766, -7.988, 13.598], [-6.083, -4.237, 13.597], [-10.066, -11.713, 13.626], [-8.994, -3.326, 15.192], [-6.531, -7.04, 15.215], [-4.104, -10.732, 15.224], [-7.207, -12.59, 15.245], [-3.395, -5.187, 15.247], [-5.948, -1.483, 15.258], [-9.617, -8.877, 15.256], [-9.689, -5.494, 15.719], [-8.866, -6.714, 15.725], [-2.706, -3.002, 15.726], [-8.312, -1.156, 15.738], [-3.558, -1.788, 15.744], [-6.432, -10.42, 15.754], [-6.648, -3.665, 15.74], [-4.817, -12.896, 15.747], [-3.316, -8.567, 15.76], [-4.179, -7.353, 15.758], [-7.28, -9.2, 15.761], [-5.78, -4.876, 15.751], [-9.527, -12.269, 15.766], [-10.383, -11.044, 15.769], [-7.484, -2.416, 17.213], [-1.868, -4.244, 17.208], [-4.993, -6.116, 17.22], [-11.175, -9.813, 17.227], [-8.066, -7.957, 17.222], [-5.623, -11.666, 17.224], [-4.38, -0.548, 17.228], [-7.761, -5.184, 17.218], [-10.852, -7.035, 17.236], [-5.306, -8.887, 17.23], [-11.501, -12.589, 17.219], [-8.406, -10.739, 17.24], [-1.602, -1.48, 17.217], [-4.678, -3.338, 17.216], [-6.631, -3.638, 18.642], [-9.711, -5.485, 18.642], [-4.157, -7.34, 18.649], [-10.346, -11.054, 18.649], [-7.249, -9.193, 18.651], [-4.786, -12.908, 18.645], [-3.546, -1.789, 18.644], [-8.305, -1.17, 18.643], [-2.736, -3.018, 18.644], [-5.823, -4.869, 18.646], [-3.354, -8.574, 18.652], [-8.907, -6.721, 18.646], [-6.45, -10.43, 18.652], [-9.544, -12.289, 18.65], [-9.008, -3.332, 19.398], [-3.444, -5.18, 19.388], [-6.535, -7.033, 19.399], [-4.072, -10.742, 19.391], [-9.626, -8.886, 19.394], [-7.158, -12.6, 19.393], [-5.926, -1.482, 19.384], [-6.228, -4.257, 20.854], [-9.313, -6.106, 20.855], [-3.754, -7.958, 20.856], [-9.941, -11.672, 20.853], [-6.85, -9.814, 20.856], [-8.7, -0.556, 20.854], [-3.147, -2.409, 20.856], [-8.6, -3.945, 21.609], [-3.04, -5.795, 21.596], [-6.128, -7.645, 21.604], [-12.311, -11.355, 21.593], [-9.218, -9.501, 21.594], [-2.432, -0.244, 21.595], [-5.52, -2.095, 21.596], [-6.932, -6.411, 21.608], [-10.021, -8.266, 21.597], [-4.466, -10.12, 21.593], [-6.326, -0.863, 21.594], [-7.56, -11.981, 21.595], [-9.408, -2.714, 21.606], [-3.849, -4.566, 21.599], [-7.753, -5.17, 23.044], [-10.853, -7.033, 23.021], [-5.29, -8.879, 23.013], [-11.478, -12.592, 23.015], [-8.394, -10.744, 23.01], [-1.598, -1.479, 23.015], [-4.697, -3.337, 23.027], [-8.082, -7.953, 23.018], [-11.165, -9.816, 23.019], [-5.613, -11.667, 23.005], [-7.458, -2.41, 23.032], [-4.389, -0.552, 23.019], [-1.903, -4.265, 23.028], [-4.994, -6.1, 23.034]]}, "structure_relaxed_in_r2scan": {"lattice_angstrom": [[-8.647, 0.0, 0.0], [-4.324, -12.971, 0.0], [4.535, 5.427, 38.527]], "species": ["C", "C", "C", "C", "C", "C", "C", "C", "C", "C", "C", "C", "C", "C", "Sc", "Sc", "Sc", "Sc", "Sc", "Sc", "Sc", "Sc", "Sc", "Sc", "Sc", "Sc", "Sc", "Sc", "Te", "Te", "Te", "Te", "Te", "Te", "Te", "Zn", "Sc", "Zn", "Zn", "Zn", "Zn", "Zn", "Te", "Te", "Te", "Te", "Te", "Te", "Zn", "Zn", "Zn", "Zn", "Zn", "Zn", "Te", "Te", "Te", "Te", "Te", "Te", "Zn", "Zn", "Zn", "Zn", "Zn", "Zn", "Te", "Te", "Te", "Te", "Te", "Te", "Zn", "Zn", "Zn", "Zn", "Zn", "Zn", "Te", "Te", "Te", "Te", "Te", "Te", "Zn", "Zn", "Zn", "Zn", "Zn", "Zn", "Te", "Te", "Te", "Te", "Te", "Te", "Zn", "Zn", "Zn", "Zn", "Zn", "Zn", "Te", "Te", "Te", "Te", "Te", "Te", "Zn", "Zn", "Zn", "Sc", "Zn", "Te", "Zn", "Te", "Te", "Te", "Te", "Te", "Te", "Zn", "Sc", "Sc", "Sc", "Sc", "Sc", "Sc", "Sc", "Sc", "Sc", "Sc", "Sc", "Sc", "Sc", "Sc", "C", "C", "C", "C", "C", "C", "C", "C", "C", "C", "C", "C", "C", "C", "Co", "Co", "Co", "Co", "Co", "Co", "Co", "Sc", "Sc", "Sc", "Sc", "Sc", "Sc", "Sc", "C", "C", "C", "C", "C", "C", "C", "C", "C", "C", "C", "C", "C", "C", "Sc", "Sc", "Sc", "Sc", "Sc", "Sc", "Sc", "Sc", "Sc", "Sc", "Sc", "Sc", "Sc", "Sc", "C", "C", "C", "C", "C", "C", "C", "C", "C", "C", "C", "C", "C", "C", "Co", "Co", "Co", "Co", "Co", "Co", "Co", "Sc", "Sc", "Sc", "Sc", "Sc", "Sc", "Sc"], "cartesian_positions_angstrom": [[-7.545, -11.225, -14.038], [-4.696, -2.581, -14.053], [-2.235, -6.284, -14.033], [-0.752, -1.947, -14.047], [-8.389, -9.999, -14.021], [-3.866, -3.798, -14.047], [-1.588, -0.733, -14.033], [-6.957, -5.647, -14.036], [-7.781, -4.444, -14.038], [-10.046, -7.508, -14.017], [-5.304, -8.154, -13.998], [-11.471, -11.846, -13.993], [-6.324, -0.081, -14.007], [-4.463, -9.347, -13.981], [-7.682, -7.823, -13.543], [-4.612, -5.969, -13.552], [-7.051, -2.267, -13.558], [-3.964, -0.413, -13.531], [-5.164, -11.534, -13.491], [-1.497, -4.109, -13.512], [-10.749, -9.669, -13.424], [-7.928, -10.654, -11.926], [-4.25, -3.124, -11.906], [-10.479, -6.835, -11.892], [-1.166, -1.406, -11.888], [-7.421, -5.05, -11.834], [-10.992, -12.445, -11.797], [-4.952, -8.737, -11.773], [-7.737, -7.9, -10.759], [-4.648, -5.803, -10.768], [-7.009, -2.276, -10.779], [-5.061, -11.698, -10.677], [-3.904, -0.375, -10.694], [-1.49, -4.122, -10.649], [-10.9, -9.431, -10.447], [-4.726, -9.051, -8.835], [-6.356, -6.638, -8.674], [-7.689, -4.208, -8.78], [-9.062, -8.778, -8.384], [-9.739, -12.96, -8.421], [-12.129, -12.932, -8.208], [-5.366, -4.246, -7.766], [-8.7, -6.531, -6.972], [-8.628, -2.234, -7.006], [-4.268, -6.651, -6.816], [-4.332, -2.046, -6.914], [-8.651, -10.9, -6.967], [-4.327, -10.807, -6.854], [-6.486, -10.809, -5.35], [-6.486, -6.486, -5.35], [-10.809, -10.809, -5.35], [-2.162, -6.486, -5.35], [-2.162, -2.162, -5.35], [-6.486, -2.162, -5.35], [-6.486, -8.647, -3.822], [-6.486, -4.324, -3.822], [-10.809, -8.647, -3.822], [-2.162, -4.324, -3.822], [-2.162, 0.0, -3.822], [-6.486, 0.0, -3.822], [-4.324, -12.971, -2.293], [-4.324, -8.647, -2.293], [-8.647, -12.971, -2.293], [-8.647, -8.647, -2.293], [-8.647, -4.324, -2.293], [-4.324, -4.324, -2.293], [-4.324, -10.809, -0.764], [-4.324, -6.486, -0.764], [-8.647, -10.809, -0.764], [-8.647, -6.486, -0.764], [-8.647, -2.162, -0.764], [-4.324, -2.162, -0.764], [-6.486, -2.162, 0.764], [-10.809, -10.809, 0.764], [-2.162, -2.162, 0.764], [-6.486, -10.809, 0.764], [-6.486, -6.486, 0.764], [-2.162, -6.486, 0.764], [-6.486, 0.0, 2.293], [-10.809, -8.647, 2.293], [-2.162, 0.0, 2.293], [-6.486, -8.647, 2.293], [-6.486, -4.324, 2.293], [-2.162, -4.324, 2.293], [-4.324, -4.324, 3.822], [-8.647, -12.971, 3.822], [-8.647, -4.324, 3.822], [-4.324, -12.971, 3.822], [-4.324, -8.647, 3.822], [-8.647, -8.647, 3.822], [-4.324, -2.162, 5.35], [-8.647, -10.809, 5.35], [-8.647, -2.162, 5.35], [-4.324, -10.809, 5.35], [-4.324, -6.486, 5.35], [-8.647, -6.486, 5.35], [-10.778, -6.447, 6.872], [-2.132, -2.088, 6.896], [-6.516, -6.52, 6.869], [-6.516, -2.255, 6.896], [-10.8, -10.705, 6.876], [-6.496, -10.948, 6.898], [-2.194, -4.289, 8.354], [-6.855, -4.414, 8.386], [-10.852, -12.92, 8.363], [-6.186, -12.992, 8.515], [-6.398, -8.726, 8.41], [-10.676, -8.582, 8.5], [-4.208, -0.586, 9.279], [-4.272, -7.352, 9.437], [-4.522, -4.985, 9.461], [-8.413, -7.812, 10.161], [-9.068, -5.14, 10.211], [-4.544, -2.624, 10.894], [-7.566, -0.15, 10.82], [-6.48, -7.001, 12.357], [-8.697, -3.199, 12.325], [-4.258, -10.64, 12.391], [-7.466, -12.538, 12.448], [-9.643, -8.98, 12.46], [-3.15, -5.377, 12.511], [-6.213, -1.434, 12.513], [-9.19, -6.077, 13.531], [-3.199, -2.414, 13.577], [-8.68, -0.463, 13.594], [-6.878, -9.81, 13.611], [-3.762, -7.984, 13.618], [-6.071, -4.196, 13.611], [-10.07, -11.708, 13.642], [-8.972, -3.312, 15.203], [-6.517, -7.027, 15.231], [-4.091, -10.728, 15.246], [-7.196, -12.587, 15.257], [-3.403, -5.166, 15.264], [-5.922, -1.469, 15.254], [-9.611, -8.879, 15.285], [-9.677, -5.487, 15.747], [-8.874, -6.7, 15.752], [-2.695, -2.991, 15.763], [-8.315, -1.143, 15.767], [-3.527, -1.786, 15.77], [-6.433, -10.405, 15.772], [-6.638, -3.658, 15.766], [-4.809, -12.899, 15.778], [-3.308, -8.543, 15.773], [-4.176, -7.357, 15.771], [-7.275, -9.203, 15.776], [-5.791, -4.858, 15.772], [-9.531, -12.254, 15.79], [-10.368, -11.048, 15.795], [-7.466, -2.398, 17.225], [-1.875, -4.239, 17.22], [-4.989, -6.103, 17.225], [-11.167, -9.809, 17.231], [-8.066, -7.949, 17.221], [-5.612, -11.658, 17.23], [-4.371, -0.544, 17.239], [-7.756, -5.174, 17.229], [-10.85, -7.019, 17.24], [-5.295, -8.879, 17.236], [-11.487, -12.589, 17.236], [-8.386, -10.733, 17.252], [-1.589, -1.47, 17.232], [-4.671, -3.321, 17.232], [-6.625, -3.632, 18.653], [-9.701, -5.48, 18.653], [-4.151, -7.334, 18.657], [-10.331, -11.044, 18.66], [-7.241, -9.184, 18.658], [-4.774, -12.897, 18.658], [-3.531, -1.782, 18.657], [-8.3, -1.163, 18.656], [-2.728, -3.016, 18.654], [-5.819, -4.865, 18.653], [-3.347, -8.57, 18.657], [-8.902, -6.717, 18.654], [-6.442, -10.423, 18.658], [-9.533, -12.283, 18.659], [-8.997, -3.325, 19.406], [-3.439, -5.173, 19.398], [-6.529, -7.025, 19.405], [-4.065, -10.732, 19.402], [-9.62, -8.877, 19.398], [-7.147, -12.591, 19.403], [-5.916, -1.474, 19.402], [-6.221, -4.251, 20.867], [-9.306, -6.098, 20.87], [-3.749, -7.949, 20.865], [-9.934, -11.662, 20.864], [-6.846, -9.804, 20.867], [-8.691, -0.549, 20.871], [-3.136, -2.402, 20.871], [-8.597, -3.941, 21.634], [-3.037, -5.789, 21.616], [-6.132, -7.637, 21.623], [-12.312, -11.35, 21.609], [-9.217, -9.498, 21.609], [-2.429, -0.243, 21.613], [-5.517, -2.093, 21.616], [-6.929, -6.403, 21.628], [-10.014, -8.262, 21.612], [-4.464, -10.112, 21.608], [-6.323, -0.86, 21.614], [-7.55, -11.976, 21.613], [-9.398, -2.713, 21.629], [-3.843, -4.561, 21.618], [-7.751, -5.166, 23.074], [-10.854, -7.033, 23.036], [-5.288, -8.867, 23.031], [-11.474, -12.587, 23.033], [-8.394, -10.742, 23.027], [-1.594, -1.48, 23.042], [-4.689, -3.335, 23.049], [-8.081, -7.945, 23.038], [-11.163, -9.809, 23.035], [-5.607, -11.658, 23.017], [-7.441, -2.407, 23.058], [-4.385, -0.546, 23.038], [-1.898, -4.261, 23.056], [-4.986, -6.09, 23.058]]}}], "notes_on_the_results": {"notes": ["in cells 1 and 2 the two interfaces together are rich in the semiconductor's anions, as the search could choose among a face's endings and add atoms; a real contact with fewer to draw on could have another barrier", "in 1 of its 2 cells the two crystals have mixed, so the interface isn't abrupt: the barrier there is that of the mixed layer found, and not of the contact's own crystal and face, and the interface energy includes the heat of that reaction, as far as this thin cell and short search let it go", "the search could add or remove atoms at the chemical potentials given, as if from a reservoir, and the interface energy includes what that gained; had the two crystals been their only source, with pure elements left over, the same cells would give 1.13 J/m², or less if those elements reacted in turn", "the calculated gap is 0.2 to 0.4 eV narrower than the measured one"]}, "run_times": ["structure search with the learned potential PET-MAD, 4 runs (149 to 248 atoms): 1,145 to 2,493 s each on 16 vCPUs (AMD EPYC).", "r²SCAN relaxation in our DFT code, 2 runs (220 to 243 atoms): 308 to 759 s each on 60 vCPUs (AMD EPYC, Intel Xeon).", "r²SCAN single point in our DFT code (243 atoms): 774 s on 60 vCPUs (AMD EPYC).", "r²SCAN single point in our DFT code (220 atoms): 296 s on 60 vCPUs (AMD EPYC)."]}